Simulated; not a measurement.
{"formula": "CoSb2", "space_group": "Pnnm", "property": "Seebeck coefficient against doping and temperature", "of": {"carriers": "holes"}, "method": {"name": "Boltzmann equation at a constant relaxation time, on r²SCAN's bands with spin–orbit coupling", "program": "The DFT code and BoltzTraP2 26.3.1", "known_error": "In our tests on six undoped semimetals at 300 K, it had the wrong sign in four, and missed the measured coefficients by 9 to 177 μV/K. In later tests with the DFT code on ScAs and WSi₂, whose bands overlap by over 1 eV, it had the right signs, and missed their small coefficients by up to 7 μV/K. Our only test on a doped crystal whose bands overlap by over 0.1 eV in r²SCAN was Cu₃SbSe₄, which is really a semiconductor, and there it missed measured coefficients by up to 340 μV/K."}, "notes": ["Each mass is that of one parabolic band with as many holes and the same conductivity or Seebeck coefficient. Those are of the holes alone, and count the undoped crystal's own among them. The Seebeck mass is null where no such band was found.", "The values without an axis are for grains of all orientations side by side.", "While one sign of carrier conducts, the coefficient depends on how the relaxation time changes with energy, and not on its length. The second set of values has scattering in proportion to the density of states, which in doped crystals missed measurements by more, nearly always falling short, and sometimes had the wrong sign. Among undoped semimetals it had the measured sign in CoSi, NbP, NbAs, TaAs and ScAs, but on r²SCAN's bands not in Fe₂VAl.", "Doping only moves the Fermi level in the static crystal's bands, which is crude at 10²¹ per cm³. Phonon drag and polarons are left out, and whether the crystal can be so doped or so heated isn't calculated.", "The remaining notes are on the crystal's structure and ground state.", "A real form can lie above another if it is made at high pressure or temperature. DFT can also misrank two forms, as r²SCAN puts rutile above anatase, and hcp Co above bcc.", "r²SCAN puts the magnetic metals Cr, Fe and Co too low in energy beside many of their compounds, so one that has been made can seem unstable, most of all where that element is among its competing phases."], "caution": "Some of these results are doubtful; see the notes after them.", "values": {"seebeck_coefficient_microvolt_per_K": null}, "structure": {"cell": {"a": 5.575, "b": 6.386, "c": 3.391}, "sites": [["Co", "2a", 0, 0, 0], ["Sb", "4g", 0.2006, 0.3581, 0]], "relaxed_in": "r²SCAN", "starting_structure": "a calculated one from the Materials Project"}, "ground_state": {"method": "r²SCAN", "program": "dft", "energy_above_hull_meV_per_atom": 46, "magnetic_order": "none"}, "notes_on_the_results": {"notes": ["The interpolation misses further points by about 20 meV, which is more than our check allows. So the figures are only a guide, and aren't counted as this crystal's values.", "The undoped crystal's own electrons and holes change the coefficient by 10 μV/K or more up to 10²¹ per cm³ at 300 K, up to 10²¹ at 600 K and up to 10²¹ at 900 K, and the second set's often at heavier doping and lower temperature too. Those values, of which some even have their sign reversed, hang on the overlap, and on giving electrons and holes the same relaxation time. HSE06 gives these bands no gap.", "The bands have an overlap of 2.98 eV, against an overlap of 3.03 eV without spin–orbit coupling. A narrow gap or an overlap can change much with the method, and these results with it.", "Within 0.3 eV of their top, the valence bands have maxima at a point near k = (0.5, 0.12, 0) (2 valleys). Here k is in the reciprocal axes of the conventional cell. Valleys with a barrier of under 15 meV between them count as one.", "BoltzTraP2 interpolated the bands from 841 k-points that symmetry leaves distinct, and misses further points in and around the overlap by about 20 meV.", "If the real crystal has a gap, even HSE06 may leave it too narrow or closed, since the structure was relaxed without one, which can move the bonds that set it.", "The undoped values hang on the overlap, and the coefficient above all on the assumption that electrons and holes have the same relaxation time.", "No doping that was calculated gives the coefficient the carriers' own sign, so they have no power factor.", "The remaining notes are on the crystal's structure and ground state.", "Another structure of this formula, one from the Materials Project in space group P2_1/c, lies 10 meV per atom below the crystal."]}, "run_times": {"this_property": ["r²SCAN+SOC single point with band energies, 4 runs (6 atoms, 450 k-points): from 12 s (bands at 69 k-points) to 45 s (bands at 266 k-points) on 16 vCPUs (AMD EPYC), summing to 2.2 min.", "BoltzTraP2, band interpolation and Boltzmann transport (6 atoms, 17 bands, 841 irreducible k-points): 60 s on 4 vCPUs (AMD EPYC).", "BoltzTraP2, band interpolation and search for valleys (6 atoms, 17 bands, 841 irreducible k-points): 43 s on 4 vCPUs (AMD EPYC).", "Together these used 43 vCPU-minutes."]}}